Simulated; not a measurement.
{"film": "organosilicate glass (SiCOH) with CH₂ as a quarter of its bridges", "gas": "NO", "method": "Plane-wave PAW DFT in VASP 6.6.1, at Γ, in fixed periodic cells with one neutral molecule or atom of the gas. The learned potential PET-MAD-S 1.6, with D3, proposed the sites and paths, and chose the optimiser's steps. It knows no spin, so it was shown N₂ in place of NO. The search can therefore miss places where NO takes an electron from the film or reacts with it. Any structure here was then relaxed on r²SCAN+rVV10's own forces, with a cutoff of 400 eV and VASP's standard PAW datasets for most non-metals. Those settings also gave the vibrations, and leave multiple bonds such as N₂'s about 1% too long. Energies are single points at those structures, with more accurate datasets and a cutoff of 600 eV, in r²SCAN+rVV10, rev-vdW-DF2, PBE0-D3(BJ) and r²SCAN. The last lacks long-range dispersion, and any of them may prefer another site or path than the first's. NO is held in its doublet, and DFT tried it both ways round at each proposed place. Energies have no zero-point or thermal term, unless they say so.", "cells": "The film is modelled by 5 periodic cells, with no surface, which were chosen from 12 for a low energy and a wide gap. Each was built from chosen groups, with no dangling bond, by Wooten, Winer and Weaire's bond switching on our own rough springs, at a chosen 1.75 g/cm³, so its chemistry is assumed, and a deposited film has more defects. The learned potential PET-MAD-S 1.6 then relaxed each, with or without a brief anneal, and kept whichever of 50 or more local disturbances lowered it, and r²SCAN+rVV10 relaxed it to zero stress. This case tried 5 of them, with their atoms relaxed again in VASP.", "check_against_measurements": "This case has no verdict of its own. r²SCAN+rVV10's medians, with zero-point energy, were compared with measurements by marks that were set beforehand. Plain, melt-quenched amorphous SiO₂ passes, against silica glass. For He, Ne, H₂, O₂, Ar and N₂ the barriers to diffusion are off by 0.11 eV (14%) on average, and the permeabilities, at 200 to 1,000 °C, by a factor of 5. With Kr too, the permeabilities' activation energies are off by 0.16 eV (19%). Ar's barriers are too high, and O₂'s and N₂'s too low. SiO₂ of ordinary density that was built by bond switching is too open: its permeabilities are about 30 times too high, and their activation energies just miss their mark of 25%. A looser set of four barriers to diffusion, whose real films may differ from these cells, is off by 44%, and misses its mark of 35%. He's in amorphous ZrSiO₄ is within 1%, and water's is too low by under 10% in SiO₂ and by about a quarter in porous SiCOH, but H₂'s in hydrogenated carbon is six times too high. Against membranes that probably have pores or defects, with no mark, the activation energies of He and H₂ in SiC:H are six to eight times too high, and in the most methylated SiCOH, He's is about 20% too high and CO₂'s a third of the measured one. So a deposited film may pass a gas far more easily than these cells do.", "known_errors": "These are of the barrier to permeation in r²SCAN+rVV10, with percentages of the values' mean size. A case's cells scatter by 0.42 eV (37%) on average, as a standard deviation, so a median of five is itself rough. In cells of 22 films, nearly all of light elements, eight k-points or single points in a second code (our DFT code) each moved it by under 0.01 eV (under 1%) on average. Relaxing at the final settings moved it by 0.02 eV (1%), mostly through one cell that fell by a fifth. In the learned potential, eight copies of the cell with one molecule lowered it by 0.04 eV (3%) on average, and by up to 0.12 eV, in the 20 that converged. A harder search from another seed gave the same value, to 0.03 eV, in 24 of 28 cells, a lower one in two, a higher one in one, and no path in one. ", "film_alone": {"atoms_in_a_cell": {"Si": 32, "C": 16, "O": 48, "H": 32}, "density_g_per_cm3": 1.84, "median_gap_at_Γ_eV": {"r²SCAN+rVV10": 5.43, "rev-vdW-DF2": 4.61, "PBE0-D3(BJ)": 7.08, "r²SCAN": 5.59}}, "definitions": "A cell's path is the lowest that was found on which the gas can go on without end, in any one direction, through the periodic film. A window is a narrow place between two voids, and a top is a maximum of the energy along a path. The barrier to permeation is the highest top's energy minus the free gas's, and is negative where the whole path lies below that. The barrier to diffusion is that top's energy minus the cell's lowest site's, for a gas that has come to equilibrium among the sites. The gas has to stay whole, with no new covalent bond, though it may bind to a metal's ion, and H₂O, NH₃, HF and H₂ to any cation. Nothing here includes pinholes, cracks, grain boundaries, pores wider than a cell or transport after a reaction, any of which can carry far more in a real film. The potential searched the windows, dropping any hop in which the gas reacts, and it alone shows that a path joins up. DFT converged those of its tops that could be the highest, and their rivals, and then relaxed to both sides of the highest. A ring is a loop of the film's bonds at that top. The gas is followed in straight lines from the top to the minima on both sides, and may cross the smallest ring well before or after the top, which counts only if that ring is still whole. A larger ring is also named if one was found around the gas at the top. A top's lowest vibration is taken for the one along the path, and is left out. The gas's vibrations are harmonic, with the film held. One whose force constant is negative or under 0.05 eV/Å² is listed as soft, and is raised to that wherever it's used. The film's strain energy is that of its atoms as they stand, with the gas taken away, minus the relaxed film's. Two of the film's atoms count as bonded up to 0.33 Å beyond their covalent radii's sum, but not a metal to a metal, Si or Ge, nor two cations that only share an edge. A bond is listed as broken or made only if their distance also changes by more than 0.5 Å.", "cells_with_a_value": 5, "doubts": ["Some of these results are doubtful; see the notes after them."], "median_barrier_to_permeation_eV": {"r²SCAN+rVV10": 0.31, "rev-vdW-DF2": 0.47, "PBE0-D3(BJ)": 0.46, "r²SCAN": 0.56}, "methods_with_dispersion_agree_on_that": {"on_the_sign": true, "spread_eV": 0.16, "as_a_percent_of_r²SCAN+rVV10's": 52}, "median_barrier_to_diffusion_eV": {"r²SCAN+rVV10": 0.63, "rev-vdW-DF2": 0.75, "PBE0-D3(BJ)": 0.74, "r²SCAN": 0.68}, "r²SCAN+rVV10's_medians_with_the_gas's_zero-point_energy_eV": {"permeation": 0.36, "diffusion": 0.65}, "rough_permeability": {"about": "By transition-state theory at each cell's highest top alone: (kT/h) × (q_top/q_gas) × exp(−E/kT) × L²/(3V) ÷ RT. E is the barrier to permeation with no zero-point energy, L the path's repeat and V the cell's volume. q_top is the partition function of the gas's vibrations there, less the lowest, and q_gas the free ideal gas's in a unit volume, both from the bottoms of their wells. Every method takes r²SCAN+rVV10's vibrations. For a dilute gas, the flux through a film is this times the difference in pressure, divided by the thickness. It leaves out other paths and tops, tunnelling, the film's own motion and any change in the film on heating. It's therefore uncertain by a power of ten at best, and by many where the barrier is high, the film is cold or the cells differ.", "median_log10_of_mol_per_m_s_Pa": {"25 °C": {"r²SCAN+rVV10": -21.2, "rev-vdW-DF2": -23.8, "PBE0-D3(BJ)": -23.7, "r²SCAN": -25.5}, "200 °C": {"r²SCAN+rVV10": -18.9, "rev-vdW-DF2": -20.6, "PBE0-D3(BJ)": -20.5, "r²SCAN": -21.6}, "400 °C": {"r²SCAN+rVV10": -17.7, "rev-vdW-DF2": -18.9, "PBE0-D3(BJ)": -18.8, "r²SCAN": -19.6}}, "r²SCAN+rVV10's_in_each_cell": {"25 °C": [-25.9, -21.2, -16.2, -19.6, -29.0], "200 °C": [-22.1, -18.9, -15.7, -18.0, -23.9], "400 °C": [-20.0, -17.7, -15.3, -17.1, -21.2]}}, "by_cell": {"cell 1": {"search": "The potential tried 73 windows and relaxed 43 hops among 69 sites, in 28,855 force calls. The path repeats after 12.0 Å. DFT was run at 1 of its 5 tops, and at 3 of rival paths.", "highest_top": {"energy_above_the_free_gas_eV": {"r²SCAN+rVV10": 0.56, "rev-vdW-DF2": 0.69, "PBE0-D3(BJ)": 0.65, "r²SCAN": 0.79}, "r²SCAN+rVV10": {"it_is": "a converged saddle", "zero-point_energy_above_the_free_gas's_eV": 0.05, "gas's_wavenumbers_per_cm": [140, 150, 240, 290, 1940], "gas's_bonds_Å": [1.169], "nearest_contacts_Å": "O···H 2.10, O···H 2.24, N···H 2.28, N···O 2.43, O···H 2.52, O···O 2.66", "gas's_Bader_charge": -0.07, "gas's_share_of_its_free_spin": 0.96, "from_its_centre_to_the_untouched_film's_nearest_atom_Å": 1.62, "film's_largest_move_Å": "H 0.91", "film's_strain_energy_eV": 0.37, "film's_bonds_changed": "none", "gas's_atoms_from_its_centre_Å": "N -0.01 0.50 0.38; O 0.01 -0.43 -0.33", "film's_atoms_within_4_Å_of_that_centre": "H 2.17 -0.39 0.25; H -1.90 -1.13 0.19; H -1.99 0.10 1.44; H 0.52 -1.50 1.90; O 1.02 2.16 -1.06; C -2.37 -0.88 1.15; O 0.70 0.28 -2.80; C 2.97 0.02 -0.36; Si 0.27 1.80 -2.46; Si 2.61 1.77 -0.81; O -1.32 1.98 -2.29; H -1.72 -0.39 -2.83; H 1.17 1.93 2.48; C 0.05 -2.36 2.38; H -0.13 3.53 0.84; Si -1.82 -2.20 2.29; H 3.82 0.10 0.33"}}, "barrier_to_diffusion_eV": {"r²SCAN+rVV10": 0.91, "rev-vdW-DF2": 1.02, "PBE0-D3(BJ)": 0.95, "r²SCAN": 0.93}, "the_step_across_that_top_in_r²SCAN+rVV10": {"gas's_move_Å": 6.7, "film's_largest_move_Å": 0.2, "smallest_ring_found_that_the_gas_passes_through": "Si₉C₃O₆", "larger_ring_found_around_the_gas_at_the_top": "Si₁₀C₃O₇", "top_above_the_minima_on_its_two_sides,_at_the_relaxations'_settings_eV": [0.9, 0.61]}}, "cell 2": {"search": "The potential tried 71 windows and relaxed 21 hops among 26 sites, in 19,889 force calls. The path repeats after 16.3 Å. DFT was run at 1 of its 3 tops, and at 0 of rival paths.", "highest_top": {"energy_above_the_free_gas_eV": {"r²SCAN+rVV10": 0.31, "rev-vdW-DF2": 0.47, "PBE0-D3(BJ)": 0.46, "r²SCAN": 0.56}, "r²SCAN+rVV10": {"it_is": "a converged saddle", "zero-point_energy_above_the_free_gas's_eV": 0.04, "gas's_wavenumbers_per_cm": [110, 160, 210, 280, 1940], "gas's_bonds_Å": [1.17], "nearest_contacts_Å": "O···H 2.33, N···H 2.46, N···O 2.53, N···O 2.71, O···O 2.75, O···C 2.83", "gas's_Bader_charge": -0.05, "gas's_share_of_its_free_spin": 0.97, "from_its_centre_to_the_untouched_film's_nearest_atom_Å": 1.35, "film's_largest_move_Å": "H 1.38", "film's_strain_energy_eV": 0.33, "film's_bonds_changed": "none", "gas's_atoms_from_its_centre_Å": "N -0.33 0.31 0.43; O 0.29 -0.27 -0.37", "film's_atoms_within_4_Å_of_that_centre": "H 1.21 2.23 0.32; H 2.27 -1.24 0.38; O -1.33 1.20 -2.03; O -2.73 -0.14 -0.22; C 2.71 -0.52 1.08; O -1.61 -2.46 0.47; O 0.88 0.99 2.75; Si 1.64 -0.45 2.58; O 0.53 -1.64 2.62; Si -2.57 0.17 -1.82; H -1.22 -1.70 -2.45; C 2.20 2.44 -0.09; Si -3.02 -1.60 0.48; Si 3.37 0.98 0.15; O 1.04 2.15 -2.67; Si -0.39 1.71 -3.24; H 0.66 -3.32 -1.66; C -2.26 -1.41 -2.68; H 3.36 -0.02 -2.09; H -2.85 -0.69 2.71"}}, "barrier_to_diffusion_eV": {"r²SCAN+rVV10": 0.63, "rev-vdW-DF2": 0.75, "PBE0-D3(BJ)": 0.74, "r²SCAN": 0.68}, "the_step_across_that_top_in_r²SCAN+rVV10": {"gas's_move_Å": 5.8, "film's_largest_move_Å": 1.1, "smallest_ring_found_that_the_gas_passes_through": "Si₈C₂O₆"}}, "cell 3": {"search": "The potential tried 71 windows and relaxed 17 hops among 72 sites, in 14,450 force calls. The path repeats after 12.0 Å. DFT was run at 1 of its 5 tops, and at 0 of rival paths.", "highest_top": {"energy_above_the_free_gas_eV": {"r²SCAN+rVV10": 0.04, "rev-vdW-DF2": 0.11, "PBE0-D3(BJ)": 0.12, "r²SCAN": 0.25}, "r²SCAN+rVV10": {"it_is": "a converged saddle", "zero-point_energy_above_the_free_gas's_eV": 0.03, "gas's_wavenumbers_per_cm": [90, 100, 150, 200, 1970], "gas's_bonds_Å": [1.166], "nearest_contacts_Å": "O···H 2.21, O···H 2.57, N···O 2.61, O···O 2.82, N···H 2.86, O···C 3.02", "gas's_Bader_charge": -0.02, "gas's_share_of_its_free_spin": 0.97, "from_its_centre_to_the_untouched_film's_nearest_atom_Å": 1.82, "film's_largest_move_Å": "H 0.67", "film's_strain_energy_eV": 0.13, "film's_bonds_changed": "none", "gas's_atoms_from_its_centre_Å": "N -0.30 0.25 0.49; O 0.26 -0.22 -0.43", "film's_atoms_within_4_Å_of_that_centre": "H 2.14 0.13 0.69; H -0.45 -2.47 0.60; O -2.04 1.41 -1.07; O -2.22 -1.25 -1.29; H -2.85 -0.97 0.89; C 3.15 0.23 0.31; Si -2.71 0.18 -1.88; C -0.88 -3.35 0.11; O -0.16 3.24 -1.27; Si -1.71 -2.80 -1.46; Si -1.73 3.01 -1.06; O 2.34 2.56 -1.20; H 2.32 -2.54 -1.32; Si 3.30 1.24 -1.25; H -2.81 2.00 1.69; O 2.89 0.27 -2.53; H 3.71 0.76 1.09; H -0.01 -3.97 -0.18"}}, "barrier_to_diffusion_eV": {"r²SCAN+rVV10": 0.32, "rev-vdW-DF2": 0.39, "PBE0-D3(BJ)": 0.37, "r²SCAN": 0.36}, "the_step_across_that_top_in_r²SCAN+rVV10": {"gas's_move_Å": 6.2, "film's_largest_move_Å": 0.4, "smallest_ring_found_that_the_gas_passes_through": "Si₈O₈", "top_above_the_minima_on_its_two_sides,_at_the_relaxations'_settings_eV": [0.31, 0.33]}}, "cell 4": {"search": "The potential tried 72 windows and relaxed 28 hops among 48 sites, in 21,802 force calls. The path repeats after 11.8 Å. DFT was run at 1 of its 8 tops, and at 1 of rival paths.", "highest_top": {"energy_above_the_free_gas_eV": {"r²SCAN+rVV10": 0.21, "rev-vdW-DF2": 0.36, "PBE0-D3(BJ)": 0.34, "r²SCAN": 0.44}, "r²SCAN+rVV10": {"it_is": "a converged saddle", "zero-point_energy_above_the_free_gas's_eV": 0.04, "gas's_wavenumbers_per_cm": [90, 170, 190, 220, 1990], "gas's_bonds_Å": [1.164], "nearest_contacts_Å": "N···O 2.57, O···O 2.67, O···O 2.72, O···O 2.75, O···O 2.84, O···Si 3.02", "gas's_Bader_charge": -0.02, "gas's_share_of_its_free_spin": 0.97, "from_its_centre_to_the_untouched_film's_nearest_atom_Å": 2.4, "film's_largest_move_Å": "O 0.23", "film's_strain_energy_eV": 0.14, "film's_bonds_changed": "none", "gas's_atoms_from_its_centre_Å": "N 0.55 -0.13 -0.25; O -0.48 0.12 0.22", "film's_atoms_within_4_Å_of_that_centre": "O 0.95 2.40 -0.16; O 0.61 -1.29 2.21; O -1.32 -2.27 -0.80; O 1.13 1.34 2.21; O -2.42 0.00 -1.73; Si -1.70 -1.41 -2.10; O -0.81 2.06 -2.14; Si 1.49 -0.09 2.84; O -0.36 -1.14 -2.98; Si 1.90 2.33 1.16; Si 0.23 3.10 -1.42; Si -2.37 1.58 -2.17; H 3.47 0.96 -0.07; Si -0.50 -3.60 -0.37; O -0.42 -3.56 1.25; Si 0.39 -2.87 2.47; O 0.98 -3.57 -1.04"}}, "barrier_to_diffusion_eV": {"r²SCAN+rVV10": 0.53, "rev-vdW-DF2": 0.62, "PBE0-D3(BJ)": 0.58, "r²SCAN": 0.54}, "the_step_across_that_top_in_r²SCAN+rVV10": {"gas's_move_Å": 4.8, "film's_largest_move_Å": 0.2, "smallest_ring_found_that_the_gas_passes_through": "Si₇O₇", "top_above_the_minima_on_its_two_sides,_at_the_relaxations'_settings_eV": [0.41, 0.52]}}, "cell 5": {"search": "The potential tried 73 windows and relaxed 47 hops among 59 sites, in 31,628 force calls. The path repeats after 12.0 Å. DFT was run at 1 of its 5 tops, and at 3 of rival paths.", "highest_top": {"energy_above_the_free_gas_eV": {"r²SCAN+rVV10": 0.76, "rev-vdW-DF2": 0.93, "PBE0-D3(BJ)": 0.87, "r²SCAN": 1.0}, "r²SCAN+rVV10": {"it_is": "a converged saddle", "zero-point_energy_above_the_free_gas's_eV": 0.05, "gas's_wavenumbers_per_cm": [100, 130, 210, 280, 1990], "gas's_bonds_Å": [1.162], "nearest_contacts_Å": "O···H 2.13, N···H 2.36, O···O 2.45, O···O 2.59, O···O 2.73, O···O 2.76", "gas's_Bader_charge": -0.03, "gas's_share_of_its_free_spin": 0.96, "from_its_centre_to_the_untouched_film's_nearest_atom_Å": 2.06, "film's_largest_move_Å": "H 1.19", "film's_strain_energy_eV": 0.44, "film's_bonds_changed": "none", "gas's_atoms_from_its_centre_Å": "N 0.28 0.53 -0.16; O -0.24 -0.46 0.14", "film's_atoms_within_4_Å_of_that_centre": "H -2.12 -0.14 -0.82; O -0.49 0.68 2.30; O 0.60 -1.01 -2.24; O 2.07 -1.85 -0.27; O 1.51 -1.07 2.18; H 1.46 2.56 -0.40; C -2.33 -0.29 -1.88; Si -0.79 -0.49 -2.88; O -2.87 0.88 1.04; Si 2.68 -1.38 1.12; Si 0.63 -0.13 3.16; Si 1.74 -2.06 -1.82; Si -1.96 1.35 2.32; O -0.37 0.95 -3.47; O 3.59 -0.06 0.89; H -2.90 -1.23 -1.94"}}, "barrier_to_diffusion_eV": {"r²SCAN+rVV10": 1.12, "rev-vdW-DF2": 1.25, "PBE0-D3(BJ)": 1.15, "r²SCAN": 1.14}, "the_step_across_that_top_in_r²SCAN+rVV10": {"gas's_move_Å": 5.3, "film's_largest_move_Å": 1.6, "smallest_ring_found_that_the_gas_passes_through": "Si₇CO₆"}}}, "notes_on_the_results": {"doubts": ["In cell 2, 1 of r²SCAN+rVV10's relaxations to a site didn't converge, so a lower site may have been missed."]}, "run_times": ["r²SCAN+rVV10 relaxation and vibrations of the free gas, in VASP (2 atoms): 623 s on 16 vCPUs (Intel Xeon).", "single points in r²SCAN+rVV10, then rev-vdW-DF2, then r²SCAN, then PBE0-D3(BJ), in VASP, 16 runs (2 to 130 atoms): 379 to 3,826 s each on 16 vCPUs (AMD EPYC, Intel Xeon).", "r²SCAN+rVV10 relaxation of the film alone, in VASP, 8 runs (128 atoms): 177 to 1,578 s each on 16 vCPUs (AMD EPYC, Intel Xeon).", "the search for sites and paths with the learned potential PET-MAD-S 1.6, 5 runs (130 atoms): 2,491 to 7,588 s each on 16 vCPUs (AMD EPYC, Intel Xeon).", "r²SCAN+rVV10 relaxation of the gas at a site, in VASP, 40 runs (130 atoms): 322 to 3,782 s each on 16 vCPUs (AMD EPYC, Intel Xeon).", "r²SCAN+rVV10 search for the saddle at a top, in VASP, 24 runs (130 atoms): 644 to 4,599 s each on 16 vCPUs (AMD EPYC, Intel Xeon).", "r²SCAN+rVV10 relaxations from both sides of the highest top, in VASP, 5 runs (130 atoms): 4,900 to 6,906 s each on 16 vCPUs (AMD EPYC, Intel Xeon).", "single points in r²SCAN+rVV10, in VASP, 10 runs (128 atoms): 261 to 445 s each on 16 vCPUs (AMD EPYC, Intel Xeon).", "r²SCAN+rVV10 vibrations of the gas in the held film, in VASP, 10 runs (130 atoms): 1,388 to 2,855 s each on 16 vCPUs (AMD EPYC, Intel Xeon)."]}